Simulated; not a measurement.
{"formula": "Hf2ZrRh", "space_group": "P4/mmm", "property": "Bader charges", "method": {"name": "r²SCAN, with Bader's analysis of the density", "program": "our DFT code", "known_error": "In our tests on over 100 crystals, our DFT code's and VASP's mean charges of an element differed by 0.01 e in the median, and by about 0.3 e at most, in perchlorates, where our DFT code's match a calculation with all the electrons."}, "notes": ["A Bader charge is not an oxidation state: in a salt it's usually smaller, and in an alloy it also counts how the atoms share the space.", "Our own script averages the atoms' charges, and gives any maximum of the density on a bond between two like atoms of a non-metal or metalloid to those atoms.", "Electrons between the atoms, as in an electride, count as an atom's unless the density has a maximum there.", "The values leave out spin–orbit coupling."], "structure": {"cell": {"a": 3.28, "c": 7.35}, "sites": [["Hf", "2g", 0, 0, 0.2827], ["Zr", "1c", 0.5, 0.5, 0], ["Rh", "1d", 0.5, 0.5, 0.5]], "relaxed_in": "r²SCAN", "starting_structure": "a calculated one from the Alexandria database"}, "values": {"mean_charges_e": {"Hf": 0.68, "Zr": 0.39, "Rh": -1.76}, "mean_basin_volumes_Å3": {"Hf": 18.4, "Zr": 19.7, "Rh": 22.5}}, "ground_state": {"method": "r²SCAN", "program": "our DFT code", "energy_above_hull_meV_per_atom": 30, "magnetic_order": "none"}, "run_times": {"this_property": ["Our DFT code, r²SCAN single point with Bader charges (4 atoms, 2,700 k-points): 26 s on 4 vCPUs (AMD EPYC)."]}}